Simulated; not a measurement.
{"series": "Loss of hmds from MCl(hmds) as a radical, in the gas", "what_changes": "the central atom, M", "about": "These values are gathered from the members' own records, and the series may have further members that aren't given here. A pair of members is compared in the methods that have both. The methods disagree on it if two put it in opposite orders, each by more than any stated margin, and it's otherwise too close to tell if one is within that margin. Signs are counted likewise. A percentage is null where the mean size is within the margin. Agreement between methods doesn't show that they're right.", "quantities": [{"quantity": "the reaction's enthalpy at 298 K, in kJ/mol", "methods_and_checks": ["Single points, in Gaussian bases, on PBE0-D3(BJ) structures, with shared vibrational and spin–orbit terms. CCSD(T) is in a triple-zeta basis, with MP2's correction to quadruple zeta. A member may never have been made. The check that follows covers only the members that are marked as within it. On 36 measured main-group bond enthalpies (nearly all to H, halogens or alkyls, and none of them to Ga or In), ωB97M-V is off by a mean of 10 kJ/mol (3.1%), and passes the marks that were set beforehand."], "members": [{"member": "MgCl(hmds)", "ωB97M-V": 400.7, "PBE0-D3(BJ)": 379.1, "r²SCAN-D4": 372.5, "ωB97M(2)": 389.9, "CCSD(T)": 406.5}, {"member": "ZnCl(hmds)", "note": "ωB97M-V's reaction energy is 29 kJ/mol below CCSD(T)'s 418 (both electronic), so the main value is unsure.", "ωB97M-V": 382.3, "PBE0-D3(BJ)": 367.2, "r²SCAN-D4": 362.5, "ωB97M(2)": 394.4, "CCSD(T)": 411.5}, {"member": "SeCl(hmds)", "ωB97M-V": 276.1, "PBE0-D3(BJ)": 275.3, "r²SCAN-D4": 260.9, "ωB97M(2)": 289.9, "CCSD(T)": 284.2}, {"member": "TeCl(hmds)", "note": "TeCl has a degenerate ground state, whose spin–orbit lowering (about 22 kJ/mol to first order) is treated only roughly, and may be missed in part or wholly. Every method shares that error.", "ωB97M-V": 253.2, "PBE0-D3(BJ)": 252.1, "r²SCAN-D4": 235.0, "ωB97M(2)": 267.9, "CCSD(T)": 264.3}], "agreement": {"margin": 4.0, "all methods": {"on_each_member's_sign": {"agree": 4, "disagree": 0}, "on_each_pair's_order": {"agree": 5, "disagree": 1}}, "PBE0-D3(BJ) against ωB97M-V": {"on_each_member's_sign": {"agree": 4, "disagree": 0}, "on_each_pair's_order": {"agree": 6, "disagree": 0}, "mean_difference": -9.65, "mean_absolute_difference_as_percent_of_the_mean_size": 2.9, "mean_absolute_difference_in_changes_between_members_as_percent_of_their_mean_size": 13.9}, "r²SCAN-D4 against ωB97M-V": {"on_each_member's_sign": {"agree": 4, "disagree": 0}, "on_each_pair's_order": {"agree": 6, "disagree": 0}, "mean_difference": -20.4, "mean_absolute_difference_as_percent_of_the_mean_size": 6.2, "mean_absolute_difference_in_changes_between_members_as_percent_of_their_mean_size": 7.4}, "ωB97M(2) against ωB97M-V": {"on_each_member's_sign": {"agree": 4, "disagree": 0}, "on_each_pair's_order": {"agree": 5, "disagree": 1}, "mean_difference": 7.45, "mean_absolute_difference_as_percent_of_the_mean_size": 3.9, "mean_absolute_difference_in_changes_between_members_as_percent_of_their_mean_size": 14.3}, "CCSD(T) against ωB97M-V": {"on_each_member's_sign": {"agree": 4, "disagree": 0}, "on_each_pair's_order": {"agree": 5, "disagree": 1}, "mean_difference": 13.5, "mean_absolute_difference_as_percent_of_the_mean_size": 4.1, "mean_absolute_difference_in_changes_between_members_as_percent_of_their_mean_size": 13.3}}}, {"quantity": "the length of the bond that breaks, in Å", "methods_and_checks": ["Relaxed in PBE0-D3(BJ), in the DFT code. On 33 measured gas-phase bond lengths, PBE0-D3(BJ) is off by a mean of 0.009 Å (0.5%), and passes the marks that were set beforehand."], "members": [{"member": "MgCl(hmds)", "PBE0-D3(BJ)": 1.913}, {"member": "ZnCl(hmds)", "PBE0-D3(BJ)": 1.807}, {"member": "SeCl(hmds)", "PBE0-D3(BJ)": 1.803}, {"member": "TeCl(hmds)", "PBE0-D3(BJ)": 1.989}]}]}